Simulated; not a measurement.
{"series": "Guests put into the same voids of amorphous WSi₂, in which only the guest changes", "guest": "Nb", "host": "amorphous WSi₂", "what": "One extra Nb atom, put in turn into each cell's roomiest void and the roomiest that lies 4.5 Å or more from that, and the lowest way that was found out of the place in which it comes to rest. That can be the site of a host atom, which it has pushed away. These are single hops, often uphill or with neighbours moving too, and not a path across the film.", "method": "Plane-wave PAW DFT in our DFT code, in neutral cells at the host's own lattice, with a Gaussian smearing of 0.1 eV and no vibrational terms. r²SCAN relaxed the atoms to about 0.025 eV/Å, and ran climbing-image elastic bands to 0.06, at the one k-point (¼, ¼, ¼) and without the program's default test that a top has only one unstable direction. Its energies are single points with a search for lower electronic states, on a shifted 2×2×2 mesh, with a smooth cutoff centred on 510 eV, and are extrapolated to no smearing. PBEsol and RPBE have the same structures, scaled to the host's volume in that functional, with no relaxation or search of their own, so a very low barrier can come out negative. They start from r²SCAN's state, or for a foreign guest from V to Ni afresh, with a moment on it.", "search": "The learned potential PET-MAD-S 1.6 let the guest fall, up to six times, to any lower state that it found within 2 Å or behind a barrier under 0.3 eV. It then pulled it in up to 16 directions until it rested in a well 2 Å or more away, and relaxed up to six of those paths. r²SCAN ran up to four of the lowest. From r²SCAN's start, another learned potential then made bands to up to 32 points around the guest, and r²SCAN ran up to three of the lowest. Where r²SCAN met a lower start, both searches proposed again from there, for up to six rounds in all. r²SCAN's lowest band from the last start that moves the guest 1.8 Å or more is given, with any that ends in a well preferred.", "definitions": "The solution energy is the cell's with the guest, less the host's and that of an atom of the guest's element. Where the host relaxed to a lower state once the guest was taken out, that state is the reference (host_settled_by_eV). The barrier is the path's top over its start, and the top over the element is the sum of those two. Any settling of the glass along the path counts in its top and end. An element's reference is its crystal, relaxed in each functional: body-centred cubic Nb. A rate is (kT/h) exp(−barrier/kT), with that prefactor assumed, for a guest that is already at the start. It ignores the hop back, and so is no rate of diffusion. Neighbours lie within 0.45 Å of the sum of the two covalent radii. Charges and volumes are Bader's, and are null where the program warned of unstable basins at or beside the guest, and for Be, whose charges proved erratic. Moments are Hirshfeld's, and in a host that is otherwise no magnet a small one on the cell alone may be an artefact. atoms_near lists those within 3.6 Å of the guest, by their x, y and z from it in Å. band is at the one k-point, and gives each image's distance of the guest from its start in Å, and its energy in eV. Of the other bands, an unfinished one was usually stopped as too high, so its top is no saddle, and one to no well ends under 0.05 eV below its top. band's_warnings are the program's own codes. estimated_change_at_a_relaxed_volume_eV comes from the pressures and the bulk modulus, and isn't included in any value.", "lab_check": "This missed its check. It rests on three loose measurements of Cu's activation energy, with a mark of 25% on average. The last probably includes the energy of solution, and our mean top over the element is 58% under it. We found no value that we could use for amorphous Ta–N, Ta–Si–N, Ti–Si–N, W–N or a carbide. In 32 scored cases in metallic glasses the same barrier was on average 53% off, and too low in all. So these single hops' barriers and rates shouldn't be taken for those of long-range diffusion. No solution energy was checked.", "known_errors": "Sites differ, so in nitrides and carbides a case's mean solution energy has a standard error of about 0.24 eV (34% of its typical size), and its mean barrier one of 0.23 eV (18%). In other hosts those are 0.16 eV (26%) and 0.18 eV (16%). A missed path leaves a barrier too high, and a missed site leaves a solution energy too high and usually its barrier too low. A settling of the glass that no run exposed counts as binding, and leaves a solution energy too low. The later rounds of the search lowered the first round's top by over 0.1 eV in 161 of 791 voids. In 5% of hops the motion across the top is chiefly the host's, so the barrier of the guest's own step may differ. In 15 cases, a search twice as hard from another seed moved 90 solution energies by a mean of 0.24 eV (31% of their mean size): 22 down and 14 up by over 0.1 eV, and at worst by 2.0. It moved 88 barriers by a mean of 0.29 eV (22% of their mean size): 22 down and 24 up by over 0.1 eV, and at worst by 2.5. It moved those 15 cases' mean barriers by a mean of 0.16 eV (12% of their mean size). Going from the one k-point to the mesh moved 1309 barriers of voids and vacancies by a mean of 0.05 eV (5% of their mean size), and a 3×3×3 mesh then moved 16 voids' barriers by a mean of 0.02 eV (1% of their mean size). VASP's r²SCAN, on the same structures, differed from 23 barriers by a mean of 0.005 eV (0.5% of their mean size). The test of a top's order left 13 voids' barriers unchanged, 12 of them in metallic glasses. Three more, in trial cells of nitrides, gave no comparison, as the repeat found a lower start. No larger cell was tried.", "the_host": {"cells": "3 periodic cells with no surface, chosen from four or five for a low energy and no strong Bragg peak, though so small a cell can be partly ordered or demixed. Learned potentials quenched them from the melt (NEP89, under 1 GPa, at about 2 and 10 K/ps). The learned PET-MAD-S 1.6 annealed each briefly and kept whichever of 580 or more local disturbances, swaps of unlike atoms among them, lowered it, and r²SCAN relaxed it to about zero stress. Such a glass can still settle further, and a deposited film can be more porous, less pure or crystalline.", "atoms_in_a_cell": {"Si": 72, "W": 36}, "in_r²SCAN_without_spin": {"density_g_cm3": 9.02, "one_cell's_rough_bulk_modulus_GPa": 180, "states_at_the_Fermi_level_per_eV_and_atom": 0.32, "mean_Bader_charges_e": {"Si": -0.1, "W": 0.2}}}, "over_the_voids": {"solution_energy_eV": {"count": 6, "mean": {"r²SCAN": -0.8, "PBEsol": -0.94, "RPBE": -0.8}, "r²SCAN's_range": [-1.14, -0.41], "r²SCAN's_standard_error": 0.13, "methods'_agreement_beyond_0.05_eV": {"on_each_member's_sign": {"agree": 6, "disagree": 0}, "on_each_pair's_order": {"agree": 13, "disagree": 0, "too_close_to_tell": 2}}}, "barrier_eV": {"count": 6, "mean": {"r²SCAN": 1.52, "PBEsol": 1.49, "RPBE": 1.38}, "r²SCAN's_range": [2.05], "r²SCAN's_standard_error": 0.14, "methods'_agreement_beyond_0.05_eV": {"on_each_member's_sign": {"agree": 6, "disagree": 0}, "on_each_pair's_order": {"agree": 14, "disagree": 0, "too_close_to_tell": 1}}}, "top_over_the_element_eV": {"count": 6, "mean": {"r²SCAN": 0.72, "PBEsol": 0.55, "RPBE": 0.59}, "r²SCAN's_range": [0.18], "r²SCAN's_standard_error": 0.17, "methods'_agreement_beyond_0.05_eV": {"on_each_member's_sign": {"agree": 5, "disagree": 1}, "on_each_pair's_order": {"agree": 14, "disagree": 0, "too_close_to_tell": 1}}}}, "voids": [{"cell": 1, "solution_energy_eV": {"r²SCAN": -0.92, "PBEsol": -1.09, "RPBE": -0.89}, "barrier_eV": {"r²SCAN": 2.05, "PBEsol": 2.1, "RPBE": 1.86}, "top_over_the_element_eV": {"r²SCAN": 1.13, "RPBE": 0.98}, "end_over_start_eV": {"r²SCAN": 0.83, "PBEsol": 1.34, "RPBE": 1.08}, "log10_of_the_hop's_rate_per_s": {"100 °C": {"r²SCAN": -14.8, "PBEsol": -15.5, "RPBE": -12.2, "spread": 3.3}, "400 °C": {"r²SCAN": -2.2, "PBEsol": -2.6, "RPBE": -0.8, "spread": 1.8}}, "in_r²SCAN": {"start's_distance_from_the_void_Å": 0.5, "at_the_start": {"neighbours": {"Si": {"count": 9, "shortest_Å": 2.48, "mean_Å": 2.71}, "W": {"count": 6, "shortest_Å": 3.03, "mean_Å": 3.28}}, "charge_e": 0.94, "volume_Å³": 13.7, "moment_μB": 0.0}, "host_atoms_displaced_over_1_Å_at_the_start": {}, "rise_in_the_cell's_pressure_on_insertion_GPa": 0.95, "estimated_change_at_a_relaxed_volume_eV": {"solution_energy": -0.02, "barrier": -0.14}, "at_the_top": {"neighbours": {"Si": {"count": 7, "shortest_Å": 2.47, "mean_Å": 2.67}, "W": {"count": 5, "shortest_Å": 2.62, "mean_Å": 3.12}}, "charge_e": 0.85, "volume_Å³": 14.4, "moment_μB": 0.0}, "moving_most_across_the_top": "the guest", "at_the_end": {"neighbours": {"Si": {"count": 8, "shortest_Å": 2.48, "mean_Å": 2.76}, "W": {"count": 6, "shortest_Å": 2.78, "mean_Å": 3.05}}, "charge_e": 0.96, "volume_Å³": 13.5, "moment_μB": 0.0}, "jump_Å": 3.26, "neighbours_left_behind": 9, "other_atoms_that_moved_over_1_Å": ["Si 2.0", "Si 1.4"], "band": [[0.0, 0.0], [0.1, 0.74], [0.1, 0.97], [0.3, 0.73], [1.0, 1.14], [1.5, 1.09], [1.7, 1.86], [2.1, 2.13], [2.4, 2.13], [2.8, 1.47], [3.3, 0.95]], "other_bands'_tops_eV": ["2.19", "2.39", "2.33 (unfinished)", "2.34 (unfinished)", "2.46 (unfinished)"], "moved_with_spin": false, "rise_in_the_cell's_pressure_from_start_to_top_GPa": 1.5}}, {"cell": 1, "solution_energy_eV": {"r²SCAN": -0.41, "PBEsol": -0.44, "RPBE": -0.42}, "barrier_eV": {"PBEsol": 1.55, "RPBE": 1.45}, "top_over_the_element_eV": {"PBEsol": 1.1, "RPBE": 1.03}, "end_over_start_eV": {"PBEsol": 0.66, "RPBE": 0.78}, "log10_of_the_hop's_rate_per_s": {"100 °C": {"r²SCAN": -9.6, "PBEsol": -8.0, "RPBE": -6.7, "spread": 2.9}, "400 °C": {"r²SCAN": 0.7, "PBEsol": 1.6, "RPBE": 2.3, "spread": 1.6}}, "host_settled_by_eV": {"r²SCAN": 0.22}, "in_r²SCAN": {"start's_distance_from_the_void_Å": 1.6, "at_the_start": {"neighbours": {"Si": {"count": 8, "shortest_Å": 2.44, "mean_Å": 2.65}, "W": {"count": 4, "shortest_Å": 2.96, "mean_Å": 3.19}}, "charge_e": 0.84, "volume_Å³": 14.1, "moment_μB": 0.0}, "host_atoms_displaced_over_1_Å_at_the_start": {"Si": 2}, "rise_in_the_cell's_pressure_on_insertion_GPa": 1.69, "estimated_change_at_a_relaxed_volume_eV": {"solution_energy": -0.16, "barrier": -0.06}, "at_the_top": {"neighbours": {"Si": {"count": 6, "shortest_Å": 2.47, "mean_Å": 2.62}, "W": {"count": 4, "shortest_Å": 2.78, "mean_Å": 3.25}}, "charge_e": null, "moment_μB": 0.0, "atoms_near": "Si -0.04 2.08 -1.33; Si -0.75 -2.12 1.04; Si 2.61 0.27 -0.24; Si 1.79 -0.25 2.01; Si 0.28 -1.46 -2.27; Si -1.57 1.75 1.38; W 1.72 -2.18 0.03; W -2.92 -0.32 0.85; Si -2.60 -1.37 -1.55; Si -1.55 -0.35 3.03; W 0.31 1.48 3.21"}, "moving_most_across_the_top": "the guest", "at_the_end": {"neighbours": {"Si": {"count": 7, "shortest_Å": 2.34, "mean_Å": 2.6}, "W": {"count": 5, "shortest_Å": 2.82, "mean_Å": 2.97}}, "charge_e": 0.79, "volume_Å³": 13.3, "moment_μB": 0.0}, "jump_Å": 2.48, "neighbours_left_behind": 7, "other_atoms_that_moved_over_1_Å": ["Si 1.2"], "band": [[0.0, 0.0], [0.1, 0.32], [0.9, 1.6], [1.5, 1.04], [1.9, 1.18], [2.3, 1.34], [2.5, 0.93]], "other_bands'_tops_eV": ["1.60", "1.65", "1.97 (unfinished)", "2.02 (unfinished)", "2.10 (unfinished)"], "moved_with_spin": false, "rise_in_the_cell's_pressure_from_start_to_top_GPa": 0.42}}, {"cell": 2, "doubts": ["Some of these results are doubtful; see the notes after them."], "solution_energy_eV": {"r²SCAN": -1.14, "PBEsol": -1.42, "RPBE": -1.11}, "barrier_eV": {"r²SCAN": 1.65, "PBEsol": 1.63, "RPBE": 1.53}, "top_over_the_element_eV": {"r²SCAN": 0.51, "PBEsol": 0.2, "RPBE": 0.42}, "end_over_start_eV": {"r²SCAN": 1.61, "PBEsol": 1.65, "RPBE": 1.54}, "log10_of_the_hop's_rate_per_s": {"100 °C": {"r²SCAN": -9.4, "PBEsol": -9.1, "RPBE": -7.8, "spread": 1.6}, "400 °C": {"r²SCAN": 0.8, "PBEsol": 1.0, "RPBE": 1.7, "spread": 0.9}}, "host_settled_by_eV": {"r²SCAN": 0.25}, "in_r²SCAN": {"start's_distance_from_the_void_Å": 0.3, "at_the_start": {"neighbours": {"Si": {"count": 8, "shortest_Å": 2.62, "mean_Å": 2.71}, "W": {"count": 5, "shortest_Å": 2.95, "mean_Å": 3.16}}, "charge_e": 0.98, "volume_Å³": 14.0, "moment_μB": 0.0, "atoms_near": "Si 0.57 -0.60 -2.49; Si -0.49 -2.04 1.58; Si 0.88 1.94 -1.57; Si 0.73 1.75 1.86; Si 0.53 -2.45 -0.91; Si 2.32 -1.40 0.30; Si -2.49 -0.94 0.67; W 2.71 1.13 0.27; W -1.27 0.26 2.66; Si -2.00 1.98 1.04; W 1.53 -0.84 2.58; W -1.55 0.69 -2.74; Si -2.51 -1.29 -1.65; W -1.21 3.21 -0.91"}, "host_atoms_displaced_over_1_Å_at_the_start": {}, "rise_in_the_cell's_pressure_on_insertion_GPa": 0.38, "estimated_change_at_a_relaxed_volume_eV": {"solution_energy": -0.02, "barrier": -0.02}, "at_the_top": {"neighbours": {"Si": {"count": 7, "shortest_Å": 2.45, "mean_Å": 2.57}, "W": {"count": 4, "shortest_Å": 2.85, "mean_Å": 3.08}}, "charge_e": 0.79, "volume_Å³": 14.5, "moment_μB": 0.0, "atoms_near": "Si -1.41 -2.00 -0.22; Si 1.18 1.20 -1.81; Si 0.05 -0.22 2.53; Si 2.08 -1.53 0.24; Si -2.45 0.27 -0.93; Si -2.04 0.61 1.54; Si 2.34 0.61 1.10; W -0.52 -0.73 -2.71; W 0.19 -2.59 1.59; W -1.17 2.23 -1.80; W 0.75 -3.01 -1.21"}, "moving_most_across_the_top": "Si, 2.7 Å from the guest", "at_the_end": {"neighbours": {"Si": {"count": 7, "shortest_Å": 2.44, "mean_Å": 2.55}, "W": {"count": 4, "shortest_Å": 2.8, "mean_Å": 3.02}}, "charge_e": 0.77, "volume_Å³": 14.1, "moment_μB": 0.0}, "jump_Å": 1.98, "neighbours_left_behind": 7, "other_atoms_that_moved_over_1_Å": ["Si 1.4"], "band": [[0.0, 0.0], [0.1, 0.07], [0.4, 0.2], [0.8, 0.28], [1.0, 0.41], [1.1, 0.43], [1.2, 0.7], [1.5, 1.19], [1.8, 1.58], [1.9, 1.7], [2.0, 1.63]], "other_bands'_tops_eV": ["1.70", "1.86 (unfinished)", "2.26 (unfinished)", "2.71 (unfinished)"], "moved_with_spin": false, "rise_in_the_cell's_pressure_from_start_to_top_GPa": 0.21}, "notes_on_the_results": {"doubts": ["The end lies under 0.05 eV below the top, on the band or in the single points, so the guest may fall straight back."]}}, {"cell": 2, "doubts": ["Some of these results are doubtful; see the notes after them."], "solution_energy_eV": {"r²SCAN": -1.12, "PBEsol": -1.31, "RPBE": -1.09}, "barrier_eV": {"r²SCAN": 1.29, "PBEsol": 1.18, "RPBE": 1.13}, "top_over_the_element_eV": {"r²SCAN": 0.18, "PBEsol": -0.14, "RPBE": 0.04}, "end_over_start_eV": {"r²SCAN": 1.24, "PBEsol": 1.12, "RPBE": 1.08}, "log10_of_the_hop's_rate_per_s": {"100 °C": {"r²SCAN": -4.6, "PBEsol": -3.0, "RPBE": -2.4, "spread": 2.2}, "400 °C": {"r²SCAN": 3.5, "PBEsol": 4.3, "RPBE": 4.7, "spread": 1.2}}, "host_settled_by_eV": {"r²SCAN": 0.26}, "in_r²SCAN": {"start's_distance_from_the_void_Å": 0.4, "at_the_start": {"neighbours": {"Si": {"count": 8, "shortest_Å": 2.58, "mean_Å": 2.69}, "W": {"count": 6, "shortest_Å": 3.12, "mean_Å": 3.33}}, "charge_e": 0.94, "volume_Å³": 14.4, "moment_μB": 0.0}, "host_atoms_displaced_over_1_Å_at_the_start": {"Si": 7, "W": 1}, "rise_in_the_cell's_pressure_on_insertion_GPa": 0.56, "estimated_change_at_a_relaxed_volume_eV": {"solution_energy": -0.02, "barrier": -0.02}, "at_the_top": {"neighbours": {"Si": {"count": 8, "shortest_Å": 2.54, "mean_Å": 2.84}, "W": {"count": 3, "shortest_Å": 2.64, "mean_Å": 2.7}}, "charge_e": 0.86, "volume_Å³": 15.2, "moment_μB": 0.0}, "moving_most_across_the_top": "Si, 6.7 Å from the guest", "at_the_end": {"neighbours": {"Si": {"count": 7, "shortest_Å": 2.55, "mean_Å": 2.8}, "W": {"count": 3, "shortest_Å": 2.59, "mean_Å": 2.65}}, "charge_e": 0.86, "volume_Å³": 15.1, "moment_μB": 0.0}, "jump_Å": 2.07, "neighbours_left_behind": 8, "other_atoms_that_moved_over_1_Å": ["Si 1.3"], "band": [[0.0, 0.0], [0.0, 0.3], [0.2, 0.47], [0.7, 0.96], [1.4, 1.22], [2.0, 1.21], [2.1, 1.37], [2.1, 1.3]], "other_bands'_tops_eV": ["1.37", "2.17 (unfinished)", "2.60 (unfinished)", "2.73 (unfinished)", "2.83 (unfinished)"], "moved_with_spin": false, "rise_in_the_cell's_pressure_from_start_to_top_GPa": 0.37}, "notes_on_the_results": {"doubts": ["The motion across the top is chiefly that of other atoms, so the barrier of the hopping atom's own step may differ."]}}, {"cell": 3, "solution_energy_eV": {"r²SCAN": -0.57, "PBEsol": -0.53, "RPBE": -0.59}, "barrier_eV": {"r²SCAN": 1.37, "PBEsol": 1.39, "RPBE": 1.32}, "top_over_the_element_eV": {"r²SCAN": 0.8, "PBEsol": 0.87, "RPBE": 0.73}, "end_over_start_eV": {"r²SCAN": 0.46, "PBEsol": 0.44, "RPBE": 0.36}, "log10_of_the_hop's_rate_per_s": {"100 °C": {"r²SCAN": -5.6, "PBEsol": -5.9, "RPBE": -5.0, "spread": 0.9}, "400 °C": {"r²SCAN": 2.9, "PBEsol": 2.7, "RPBE": 3.3, "spread": 0.6}}, "in_r²SCAN": {"start's_distance_from_the_void_Å": 0.3, "at_the_start": {"neighbours": {"Si": {"count": 9, "shortest_Å": 2.46, "mean_Å": 2.71}, "W": {"count": 4, "shortest_Å": 2.81, "mean_Å": 2.98}}, "charge_e": 0.91, "volume_Å³": 13.3, "moment_μB": 0.0, "atoms_near": "Si -1.97 0.92 -1.16; Si 1.53 2.06 -0.07; Si 1.31 -1.48 1.64; Si -1.50 0.51 2.08; Si 2.06 -1.58 -0.86; W -0.05 -2.80 -0.23; Si 0.54 1.42 -2.37; Si -2.10 -1.51 -1.16; Si -1.42 2.39 0.66; W 0.91 1.10 2.49; Si -1.91 -1.78 1.37; W -0.06 -1.03 -2.81; W 3.20 0.08 0.64"}, "host_atoms_displaced_over_1_Å_at_the_start": {"Si": 1, "W": 1}, "rise_in_the_cell's_pressure_on_insertion_GPa": 2.71, "estimated_change_at_a_relaxed_volume_eV": {"solution_energy": -0.21, "barrier": 0.01}, "at_the_top": {"neighbours": {"Si": {"count": 9, "shortest_Å": 2.64, "mean_Å": 2.82}, "W": {"count": 4, "shortest_Å": 2.79, "mean_Å": 3.11}}, "charge_e": 0.98, "volume_Å³": 14.6, "moment_μB": 0.0, "atoms_near": "Si 0.49 2.59 -0.07; Si -2.50 -0.63 -0.58; Si 2.20 -0.64 -1.48; Si 0.74 -2.61 -0.44; Si -2.23 0.87 1.39; W -0.03 -0.20 2.78; Si -0.01 -0.09 -2.79; Si -1.72 2.05 -0.96; W 2.41 -1.41 0.96; Si 2.03 1.07 2.04; Si -0.65 2.46 1.91; W 2.83 1.47 -0.35; Si 0.41 -2.77 1.88; W -0.90 -2.38 -2.36"}, "moving_most_across_the_top": "the guest", "at_the_end": {"neighbours": {"Si": {"count": 6, "shortest_Å": 2.45, "mean_Å": 2.57}, "W": {"count": 7, "shortest_Å": 3.12, "mean_Å": 3.3}}, "charge_e": 0.9, "volume_Å³": 14.3, "moment_μB": 0.0}, "jump_Å": 2.32, "neighbours_left_behind": 6, "other_atoms_that_moved_over_1_Å": ["Si 2.1", "Si 2.1", "Si 1.4", "Si 1.0"], "band": [[0.0, 0.0], [0.1, 0.16], [0.3, 0.26], [0.6, 0.47], [0.6, 0.88], [0.8, 0.96], [1.7, 1.25], [1.8, 1.46], [2.2, 0.84], [2.3, 0.72], [2.3, 0.6]], "other_bands'_tops_eV": ["1.83 (unfinished)", "2.12 (unfinished)", "2.17 (unfinished)", "2.24 (unfinished)"], "moved_with_spin": false, "rise_in_the_cell's_pressure_from_start_to_top_GPa": -0.06}}, {"cell": 3, "took_the_site_of_a_host_atom": "Si", "solution_energy_eV": {"r²SCAN": -0.61, "PBEsol": -0.84, "RPBE": -0.67}, "top_over_the_element_eV": {"r²SCAN": 0.47, "PBEsol": 0.24, "RPBE": 0.35}, "end_over_start_eV": {"r²SCAN": 1.03, "PBEsol": 1.2, "RPBE": 1.0}, "log10_of_the_hop's_rate_per_s": {"100 °C": {"r²SCAN": -1.7, "PBEsol": -1.7, "RPBE": -0.8, "spread": 0.9}, "400 °C": {"r²SCAN": 5.1, "PBEsol": 5.1, "RPBE": 5.5, "spread": 0.4}}, "in_r²SCAN": {"start's_distance_from_the_void_Å": 2.8, "at_the_start": {"neighbours": {"Si": {"count": 9, "shortest_Å": 2.51, "mean_Å": 2.81}, "W": {"count": 5, "shortest_Å": 2.88, "mean_Å": 3.15}}, "charge_e": 0.99, "volume_Å³": 14.1, "moment_μB": 0.0, "atoms_near": "Si 1.15 -2.06 -0.85; Si 0.52 -0.38 -2.63; Si 2.63 0.49 -0.51; Si -1.66 -2.14 -0.57; Si -1.23 -1.65 1.85; Si 0.20 2.71 -0.72; W -0.40 0.90 2.70; Si 2.02 0.92 1.87; W -2.78 0.26 0.94; Si 1.04 -1.31 2.49; Si -2.27 1.82 -0.92; W -1.97 -0.35 -2.30; W 1.60 1.76 -2.41; Si 0.51 3.05 1.61; W 3.01 -1.53 0.87; Si -1.90 2.63 1.45"}, "host_atoms_displaced_over_1_Å_at_the_start": {"Si": 3}, "rise_in_the_cell's_pressure_on_insertion_GPa": 1.25, "estimated_change_at_a_relaxed_volume_eV": {"solution_energy": -0.04, "barrier": -0.02}, "at_the_top": {"neighbours": {"Si": {"count": 6, "shortest_Å": 2.57, "mean_Å": 2.75}, "W": {"count": 6, "shortest_Å": 2.73, "mean_Å": 3.13}}, "charge_e": 1.0, "volume_Å³": 15.5, "moment_μB": 0.0, "atoms_near": "Si 1.51 2.06 -0.30; Si -0.17 0.77 -2.50; Si -1.24 1.19 2.04; W -1.33 -1.71 -1.66; Si 1.17 -1.69 -1.85; Si 1.23 1.57 2.08; W -2.07 -1.24 1.64; Si -2.95 -0.17 -0.41; W 2.39 0.38 -1.79; W 0.38 -0.57 3.14; W -0.46 3.19 0.71; Si 3.33 -0.96 0.13"}, "moving_most_across_the_top": "the guest", "at_the_end": {"neighbours": {"Si": {"count": 6, "shortest_Å": 2.55, "mean_Å": 2.74}, "W": {"count": 6, "shortest_Å": 2.68, "mean_Å": 3.11}}, "charge_e": 0.96, "volume_Å³": 15.4, "moment_μB": 0.0}, "jump_Å": 2.17, "neighbours_left_behind": 7, "other_atoms_that_moved_over_1_Å": ["Si 1.7"], "band": [[0.0, 0.0], [0.1, 0.14], [0.2, 0.1], [0.6, 0.34], [1.0, 0.58], [1.7, 1.13], [2.2, 0.97]], "other_bands'_tops_eV": ["1.19", "2.67 (unfinished)", "3.23 (unfinished)", "3.87 (unfinished)"], "moved_with_spin": false, "rise_in_the_cell's_pressure_from_start_to_top_GPa": 0.26}}], "run_times": ["a search for paths on the learned potential PET-MAD-S 1.6 (109 atoms): 3,455 s on 16 vCPUs (AMD EPYC).", "r²SCAN relaxations and elastic bands in our DFT code, for a guest in a void, 18 runs (109 atoms): 31 to 119 s each on one H100.", "searches for saddles and their ends with a learned potential, and not DFT, 9 runs (109 atoms): 41 to 113 s each on one shared H100.", "searches for lower electronic states, and single points in r²SCAN, PBEsol and RPBE, in our DFT code, 10 runs (108 to 109 atoms): 23 to 69 s each on one H100.", "a search for paths on the learned potential PET-MAD-S 1.6, 3 runs (109 atoms): 1,455 to 1,813 s each on 4 vCPUs (AMD EPYC).", "r²SCAN relaxation of an element's crystal in our DFT code (1 atoms): 9 s on 8 vCPUs (AMD EPYC).", "PBEsol relaxation of an element's crystal in our DFT code (1 atoms): 7 s on 8 vCPUs (AMD EPYC).", "RPBE relaxation of an element's crystal in our DFT code (1 atoms): 6 s on 8 vCPUs (AMD EPYC).", "searches for lower electronic states, and single points in r²SCAN, PBEsol and RPBE, in our DFT code, 2 runs (108 atoms): 21 to 27 s each on one H200."]}